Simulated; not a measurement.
{"film": "amorphous In–Ga–Zn oxide (In:Ga:Zn = 3:2:1)", "defect": "an oxygen vacancy", "method": "Plane-wave PAW DFT in VASP 6.6.1, with the potentials In_d, Ga_d_GW, Zn, O and H, at 450 eV, in a periodic amorphous cell of about 72 metal atoms, made self-consistent at the one k-point (¼, ¼, ¼). Each run begins with a rough one in PBEsol, which in a charged cell gives a BRMIX warning, as it starts from neutral atoms. Every run is a single point at a structure that r²SCAN relaxed in our DFT code, in a cell that a learned potential had quenched. A defect's structure is a minimum from a search about one site. It needn't be the lowest there, nor its charge the stable one. The cell has one defect for about 100 O, and a uniform background cancels any charge. Its O are matched to the perfect film's by the least movement, which also names any vacant site, and a distance from the defect is from the nearest of that site and its H. The O K edge is the absorption of X-rays by one O's 1s electron, in the dipole approximation, as the mean of three polarisations. The cell is made self-consistent, without spin, with a whole 1s electron or half of one taken from that O and from the cell, in the meta-GGA r²SCAN or LAK. With that density held, the empty levels are found at four special k-points. A line's energy is its level, plus the cost in total energy of the whole hole in the same functional, plus one constant for each method, which puts crystalline ZnO's highest peak at 537.6 eV, the median of seven published spectra, which span 1.1 eV. Lines are Gaussians, 1 eV wide at half height, and there are no vibrations or excitations of a second electron. Everything is for 528 to 548 eV. The edge is where the cross-section first reaches 0.25 Mb, the mean energy is weighted by it, and a peak is a maximum that stands out by 3% of the highest. An initial-state shift is the depth of r²SCAN's 1s level with no hole, less the mean in the perfect cell. For that, the levels of the half of the atoms that lie furthest from the defect are aligned with the perfect cell's. The O is the hydroxyl's, or at a vacancy the one within 4 Å whose level the vacancy changes most, up or down. It's compared with the O at the same site of the perfect film. A film's spectrum would be the mean over all its O. The initial-state shifts aren't corrected for the charged defect's periodic images or background. In, Ga and Zn count as bonded to O within 2.65, 2.35 and 2.5 Å, and to H within 2.45, 2.2 and 2.25, and H to O within 1.3.", "film's_making": "The film is modelled by 8 cubic, periodic and stoichiometric cells of 174 atoms, with no surface and no hydrogen of their own. A learned potential cooled each from a melt, at 10 K/ps from 1,900 to 700 K, at no pressure. r²SCAN relaxed the cells to zero pressure, though a cube keeps a shear stress of about 1 GPa, and aged them: it put a vacancy (neutral, and +2) or a proton at each O, or a hydride beside each metal atom, relaxed, undid that and relaxed again, and kept any form that was over 0.04 eV lower with no O–O or metal–metal bond. A wider search can still find lower ones. A sputtered or ALD film isn't made so, and its structure may differ.", "known_errors": "At three sites in r²SCAN with a whole hole, a 3×3×3 mesh in place of the four k-points changed the cross-section by 1% on average, and moved the edge and peaks by at most 0.1 eV, though a faint peak can come or go. No larger cell was tried, and no second code has repeated a spectrum.", "lab_check": "Six measured peaks of crystalline β-Ga₂O₃, In₂O₃ and Mg(OH)₂ were compared with our nearest ones. On the scale that we had fixed beforehand, from the highest peaks of ZnO and MgO, r²SCAN's with a whole hole were 1.0 eV off on average, or 30% of the peaks' spacing, which misses our bar of 15%. That matched different peaks of MgO, so after seeing the spectra we set the scale here on ZnO alone. On it the miss is 0.5 eV (15%) with a whole hole in either functional, which is no fresh test. Half a hole does as well on the oxides, but gives no separate first peak in the hydroxide. The heights weren't checked, and we found no measured spectrum of a film like these or of a defect.", "series": "O K edges: oxygen vacancies in amorphous In–Ga–Zn oxide (In:Ga:Zn = 3:2:1)", "cell": {"name": "cell 8, site 107", "atoms_with_no_defect": "In36 Ga24 Zn12 O102", "side_Å": 13.08, "film's_density_g/cm³": 6.15}, "charge": "+2", "metals_about_the_vacant_site_in_the_perfect_film": "InGaZn2", "atoms_within_4_Å_of_the_defect_or_described_below,_by_their_numbers_in_this_cell,_xyz_in_Å": "the vacant site: 0.00 0.00 0.00; In 17: -0.95 1.76 -0.91; Zn 65: 1.34 0.97 1.59; O 116: -0.10 2.31 0.92; O 89: 0.05 0.73 -2.43; Ga 54: 0.58 -1.10 -2.22; O 91: 0.55 -2.36 -0.81; Zn 62: -1.08 -1.36 1.94; O 140: 0.30 -0.27 2.70; O 153: 2.87 -0.01 0.91; O 115: -1.46 -1.49 -2.38; O 106: -2.61 -0.04 1.83; O 107: -2.86 1.14 -0.97; O 87: 2.53 -0.63 -2.11; O 112: -2.10 -2.72 1.04; In 35: -1.53 -3.12 -0.97; Ga 57: 3.53 -0.95 -0.55; Ga 55: -3.79 0.36 0.48; Ga 39: -1.11 2.96 2.36", "about_this_form": ["The film doesn't go back once this defect is undone, so its changes include a lasting rearrangement."], "O": "atom 116", "is": "the most changed O within 4 Å", "neighbours_(and_how_many_O_each_metal_has)": "Ga at 1.88 Å (4 O), Zn at 2.07 Å (4 O), In at 2.10 Å (4 O), Zn at 2.49 Å (5 O)", "from_the_defect_Å": 2.48, "in_the_perfect_film": "Ga at 1.83 Å (4 O), Zn at 2.12 Å (5 O), In at 2.19 Å (5 O), Zn at 2.21 Å (5 O)", "moved_from_there_Å": 0.29, "initial-state_shift_in_r²SCAN_eV": 1.26, "of_which_the_change_from_the_perfect_film_eV": 0.71, "absorption_in_the_perfect_film": {"cross-section_in_Mb_at_every_0.5_eV_from_528_eV": {"r²SCAN, whole hole": "0.00 0.00 0.00 0.00 0.00 0.00 0.02 0.08 0.19 0.36 0.63 1.02 1.27 1.24 1.13 1.08 1.02 0.83 0.72 0.68 0.59 0.51 0.43 0.37 0.34 0.35 0.39 0.41 0.42 0.44 0.44 0.40 0.37 0.36 0.35 0.36 0.39 0.43 0.45 0.45 0.43", "r²SCAN, half a hole": "0.00 0.00 0.00 0.00 0.00 0.01 0.04 0.09 0.18 0.30 0.48 0.76 1.12 1.37 1.30 1.27 1.19 1.06 1.07 0.99 0.84 0.70 0.58 0.49 0.45 0.45 0.46 0.49 0.53 0.57 0.53 0.48 0.45 0.42 0.40 0.41 0.45 0.49 0.50 0.49 0.47", "LAK, whole hole": "0.00 0.00 0.00 0.00 0.00 0.01 0.03 0.10 0.21 0.40 0.70 1.07 1.23 1.19 1.10 1.04 0.95 0.77 0.68 0.64 0.56 0.49 0.40 0.35 0.32 0.34 0.38 0.39 0.40 0.42 0.42 0.39 0.37 0.36 0.35 0.36 0.40 0.44 0.45 0.44 0.42"}, "peaks_in_eV_(and_Mb)": {"r²SCAN, whole hole": "534.1 (1.28), 542.7 (0.44)", "r²SCAN, half a hole": "534.6 (1.38), 542.5 (0.57)", "LAK, whole hole": "534.0 (1.23), 542.8 (0.43)"}, "edge_eV": {"r²SCAN, whole hole": 532.21, "r²SCAN, half a hole": 532.32, "LAK, whole hole": 532.12}, "mean_energy_eV": {"r²SCAN, whole hole": 538.49, "r²SCAN, half a hole": 538.75, "LAK, whole hole": 538.46}}, "absorption_with_the_defect": {"cross-section_in_Mb_at_every_0.5_eV_from_528_eV": {"r²SCAN, whole hole": "0.00 0.00 0.00 0.00 0.00 0.01 0.09 0.19 0.21 0.44 0.86 1.23 1.36 1.09 0.94 0.96 0.86 0.72 0.70 0.74 0.65 0.56 0.51 0.41 0.31 0.27 0.28 0.31 0.31 0.31 0.32 0.33 0.33 0.32 0.31 0.31 0.35 0.39 0.42 0.43 0.46", "r²SCAN, half a hole": "0.00 0.00 0.00 0.00 0.00 0.02 0.10 0.20 0.28 0.39 0.59 1.00 1.28 1.27 1.26 1.24 1.10 0.88 0.94 1.03 0.92 0.81 0.69 0.52 0.39 0.36 0.39 0.39 0.38 0.38 0.39 0.38 0.36 0.34 0.34 0.36 0.39 0.43 0.44 0.47 0.53", "LAK, whole hole": "0.00 0.00 0.00 0.00 0.00 0.03 0.14 0.18 0.22 0.54 0.97 1.26 1.25 0.97 0.90 0.94 0.83 0.69 0.68 0.70 0.60 0.53 0.48 0.38 0.29 0.26 0.27 0.30 0.31 0.30 0.30 0.32 0.33 0.33 0.31 0.31 0.34 0.39 0.42 0.43 0.47"}, "peaks_in_eV_(and_Mb)": {"r²SCAN, whole hole": "533.9 (1.37), 537.4 (0.74)", "r²SCAN, half a hole": "534.1 (1.29), 537.4 (1.03)", "LAK, whole hole": "533.7 (1.31), 535.4 (0.94)"}, "edge_eV": {"r²SCAN, whole hole": 532.16, "r²SCAN, half a hole": 531.83, "LAK, whole hole": 532.08}, "mean_energy_eV": {"r²SCAN, whole hole": 538.11, "r²SCAN, half a hole": 538.29, "LAK, whole hole": 538.05}}, "change_from_the_perfect_film_eV": {"edge": {"r²SCAN, whole hole": -0.05, "r²SCAN, half a hole": -0.49, "LAK, whole hole": -0.04}, "mean energy": {"r²SCAN, whole hole": -0.39, "r²SCAN, half a hole": -0.46, "LAK, whole hole": -0.4}}, "run_times": ["r²SCAN ground state, with core levels and field gradients, in VASP, 2 runs (173 to 174 atoms): 631 to 703 s each on 16 vCPUs (Intel Xeon).", "r²SCAN single point with a core hole, and its absorption at that density, in VASP, 2 runs (173 to 174 atoms): 1,726 to 3,279 s each on 16 vCPUs (AMD EPYC, Intel Xeon).", "r²SCAN single point with half a core hole, and its absorption at that density, in VASP, 2 runs (173 to 174 atoms): 1,528 to 1,576 s each on 16 vCPUs (AMD EPYC).", "LAK single point with a core hole, and its absorption at that density, in VASP, 2 runs (173 to 174 atoms): 2,223 to 3,082 s each on 16 vCPUs (AMD EPYC).", "LAK ground state, with core levels and field gradients, in VASP, 2 runs (173 to 174 atoms): 867 to 873 s each on 16 vCPUs (AMD EPYC, Intel Xeon)."]}